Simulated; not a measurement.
{"formula": "Hf2RhPd5", "space_group": "Pbam", "property": "relaxed structure and formation energy", "method": {"name": "r²SCAN", "program": "dft", "known_error": "On alloys and other crystals with few anions or none in our tests, it missed measured formation enthalpies by 0.05 eV per atom and volumes by 1.5% on average. Its competing phases and elements may have used any of our builds. Put on one zero, their energies agreed within 0.13 meV per atom in nine of ten, but about one magnetic run in fifty ended in another state."}, "notes": ["A learned potential took the relaxation's first steps, and DFT finished it. No distortion of lower symmetry was looked for, except any that an order of spins or orbitals brings, so the crystal may be unstable against one.", "The values with spin–orbit coupling rest on a further run, with no atom moved. All the others leave it out.", "The hull is built from a list of measured and predicted phases of these elements, in the same method. Most of those were relaxed by a learned potential and then loosely by DFT, which in a few left the potential's cell as it was.", "In our tests the cohesive energies of 22 transition metals missed by 0.4 eV per atom on average, and a compound carries its elements' errors in proportion.", "The states at the Fermi level are averaged over about 0.1 eV.", "A label such as Pd1 counts that element's sites, in the structure's order.", "The formation energy is relative to hcp Hf, fcc Rh and fcc Pd (ferromagnetic in r²SCAN, unlike the real metal; the moments lower that metal by about 10 meV per Pd atom).", "Our list of phases has no other structure of this formula, so none was compared."], "structure": {"cell": {"a": 5.639, "b": 11.279, "c": 3.934}, "sites": [["Hf", "4g", 0.2356, 0.1203, 0], ["Rh", "2b", 0, 0, 0.5], ["Pd", "2d", 0, 0.5, 0.5], ["Pd", "4g", 0.2424, 0.3734, 0], ["Pd", "4h", 0.0114, 0.7495, 0.5]], "relaxed_in": "r²SCAN", "before_relaxation": {"source": "a calculated one from the Alexandria database", "space_group": "Pbam", "cell": {"a": 5.667, "b": 11.335, "c": 3.98}, "sites": [["Hf", "4g", 0.2368, 0.1205, 0], ["Rh", "2b", 0, 0, 0.5], ["Pd", "2d", 0, 0.5, 0.5], ["Pd", "4g", 0.2436, 0.3736, 0], ["Pd", "4h", 0.0099, 0.7495, 0.5]]}}, "values": {"formation_energy_eV_per_atom": -0.87, "energy_above_hull_meV_per_atom": 0, "cohesive_energy_eV_per_atom": 5.7, "band_gap_eV": 0.0, "states_at_fermi_level_per_eV_per_atom": 0.42, "unenhanced_sommerfeld_coefficient_mJ_per_K2_per_mol_of_atoms": 0.98, "density_g_per_cm3": 13.16, "volume_Å3_per_atom": 15.64, "magnetic_order": "none", "formation_energy_with_spin_orbit_eV_per_atom": -0.869, "band_gap_with_spin_orbit_eV": 0.0, "states_at_fermi_level_with_spin_orbit_per_eV_per_atom": 0.42, "dimensions_of_bonding": 3, "is_polar": false, "nearest_neighbours_Å": {"Hf–Rh": 2.73, "Hf–Pd": 2.78, "Pd–Pd": 2.78}, "neighbours": {"Hf": "2 Rh at 2.73 Å and 10 Pd at 2.78 to 2.86 Å [cuboctahedron]", "Rh": "4 Hf at 2.73 Å and 8 Pd (2 at 2.82 and 6 at 2.83 Å) [cuboctahedron]", "Pd1": "6 Pd (4 at 2.79 and 2 at 2.81 Å), 4 Hf at 2.82 Å and 2 Rh at 2.82 Å [cuboctahedron]", "Pd2": "4 Hf at 2.78 to 2.86 Å, 6 Pd (2 at 2.78, 2 at 2.79 and 2 at 2.80 Å) and 2 Rh at 2.83 Å [cuboctahedron]", "Pd3": "7 Pd at 2.78 to 2.82 Å, 4 Hf (2 at 2.82 and 2 at 2.83 Å) and 1 Rh at 2.83 Å [cuboctahedron]"}, "shortest_distances_of_other_pairs_Å": {"Hf–Hf": 3.8, "Rh–Rh": 3.93}, "lowest_mixture_of_other_formulas": [{"formula": "HfPd3", "space_group": "P6_3/mmc", "share_of_atoms": 0.833, "formation_energy_eV_per_atom": -0.881, "structure_is_from": "the Materials Project"}, {"formula": "HfRh3", "space_group": "Pm-3m", "share_of_atoms": 0.167, "formation_energy_eV_per_atom": -0.779, "structure_is_from": "the Materials Project"}], "energy_above_that_mixture_meV_per_atom": -6}, "notes_on_the_results": {"notes": ["The relaxed crystal is itself among the listed phases, one from Alexandria.", "No lower state came from starting with parallel or opposed spins."]}, "run_times": {"relaxation_and_ground_state": ["The learned potential PET-MAD, first guess at the structure, which DFT may not use (16 atoms): 14 s on 4 vCPUs (AMD EPYC).", "r²SCAN single point, 5 runs (16 atoms): from 33 s (140 k-points, light settings) to 53 s (32 k-points, spin-polarised) on 4 vCPUs (Intel Xeon), summing to 3.2 min.", "r²SCAN single point, 9 runs: from 9 s (16 atoms, 140 k-points, spin-polarised, light settings) to 85 s (32 atoms, 80 k-points, spin-polarised, light settings) on 16 vCPUs, summing to 5.2 min.", "r²SCAN relaxation (16 atoms, 160 k-points, 4 steps): 11 s on 16 vCPUs (AMD EPYC).", "r²SCAN single point with band energies (16 atoms, 180 k-points, bands at 179 k-points): 29 s on 16 vCPUs (Intel Xeon).", "r²SCAN single point with density of states (16 atoms, 72 k-points, 576-point k-mesh for the density of states): 13 s on 16 vCPUs (AMD EPYC).", "r²SCAN+SOC single point with density of states (16 atoms, 72 k-points, 576-point k-mesh for the density of states): 77 s on 16 vCPUs (Intel Xeon).", "Together these used 2.2 vCPU-hours."]}}